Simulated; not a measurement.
{"formula": "CaMg5In2", "space_group": "Immm", "property": "electric field gradients and quadrupole couplings", "method": {"name": "r²SCAN", "program": "dft", "known_error": "In our tests on 74 crystals, 83 quadrupole couplings of various elements lay typically 10% from the measured ones, and within 25% four times in five, though small ones can be far off."}, "notes": ["The gradients are for atoms at rest. Vzz is the tensor's principal value of largest size. A coupling is the size of eQVzz/h, for the isotope's tabulated quadrupole moment Q (Stone, IAEA, INDC(NDS)-0833, 2021). A site's number counts its element's sites in the structure's order.", "Spin–orbit coupling is left out, which can move the gradients at and beside In. In our tests it moved some heavy elements' by next to nothing, and Bi's in Bi₂Se₃ by over half."], "caution": "Some of these results are doubtful; see the notes after them.", "values": {"sites": {"Ca": {"Vzz_1e21_V_per_m2": 1.6, "asymmetry": 0.2, "isotope": "43Ca", "quadrupole_coupling_size_MHz": 1.58, "highest_NQR_line_MHz": 0.337}, "Mg1": {"Vzz_1e21_V_per_m2": -0.49, "asymmetry": 0.12, "isotope": "25Mg", "quadrupole_coupling_size_MHz": 2.37, "highest_NQR_line_MHz": 0.709}, "Mg2": {"Vzz_1e21_V_per_m2": 0.74, "asymmetry": 0.33, "isotope": "25Mg", "quadrupole_coupling_size_MHz": 3.57, "highest_NQR_line_MHz": 1.05}, "In": {"Vzz_1e21_V_per_m2": 12.6, "asymmetry": 0.09, "Vzz_axis": "along a", "isotope": "115In", "quadrupole_coupling_size_MHz": 235, "highest_NQR_line_MHz": 39.2}}}, "structure": {"cell": {"a": 3.641, "b": 9.21, "c": 11.704}, "sites": [["Ca", "2a", 0, 0, 0], ["Mg", "2d", 0.5, 0, 0.5], ["Mg", "8l", 0, 0.2079, 0.3629], ["In", "4j", 0.5, 0, 0.236]], "relaxed_in": "r²SCAN", "starting_structure": "a calculated one from the Alexandria database"}, "ground_state": {"method": "r²SCAN", "program": "dft", "energy_above_hull_meV_per_atom": 29, "magnetic_order": "none"}, "notes_on_the_results": {"notes": ["By Löwdin's projections, In's p orbital along the axis of Vzz holds 0.91 electrons, and the two across it 1.30 each on average. These counts move charge from anions to cations, so they compare only between sites with like neighbours, and to about 0.03 electron. In our tests such counts followed large changes of a gradient, but not always those of about 10%.", "At Ca, Mg1 and Mg2, a coarser mesh of k-points may change the gradient by up to a quarter, or by 0.04 × 10²¹ V/m² where it is small.", "The remaining notes are on the crystal's structure and ground state.", "The crystal's relaxation moved far from the starting structure."]}, "run_times": {"this_property": ["r²SCAN single point with electric field gradients, 2 runs (8 atoms): 10 s (1,029 k-points) and 16 s (2,187 k-points) on 16 vCPUs (AMD EPYC).", "r²SCAN single point (8 atoms, 540 k-points): 27 s on 4 vCPUs (AMD EPYC).", "Together these used 8.7 vCPU-minutes."]}}